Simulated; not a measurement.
{"material": "amorphous SiO₂/largely crystalline HfO₂ with an oxide layer of 75% Rb and 25% Nb", "family": "dipole layers between amorphous silica and largely crystalline hafnia", "design": {"dopant": "Nb", "codopant": "Rb", "share": 75}, "added_cations_1e14_per_cm2": {"Nb": 1.81, "Rb": 5.44}, "method": "Learned potentials made this structure. NEP89 quenched the two films, and PET-MAD relaxed them, and then, with every mass set to 25 u, melted the middle of the stack at 5000 K, held it at 3200 K for 4.5 ps, cooled it to 1400 K in 9 ps and then to 100 K, and relaxed it. r²SCAN at 500 eV (PAW, Γ point, dipole correction) then relaxed it for up to 12 steps, towards 0.12 eV/Å. Atoms tagged 0 stayed where the potentials put them, and those tagged 2 moved as one body. The undoped stacks' and crystalline oxides' values were calculated beforehand in the DFT code, with the same PAW files. A threshold shift is the vacuum step of a blank, which is the same stack with a layer of HfO₂, less this stack's.", "check_against_measurements": "This method missed its check: for six elements, differences between mean shifts were 0.32 V off, where 0.25 was allowed and predicting no change gives 0.44. That supports a large change's direction, and not its size. The other quantities are unchecked. No measured shift was compared for Nb. No measured shift was compared for Rb.", "limits": "There is no silicon channel, gate metal or fixed charge, and the layer was put at the interface by hand. The potentials have no explicit long-range electrostatics. PET-MAD's energies favour large dipoles more than r²SCAN's do, so it probably exaggerates differences between layers. The slab's free faces can set its gap. The melt's height is fixed by an assumed volume for each oxide, which the added thickness mostly repeats.", "note": "This is one small glass. Its step scatters from glass to glass by 0.6 to 1.2 V, depending on the layer, so only the mean of many is a prediction. A state's shares are as the DFT code divides it among the atoms, and another division would give other shares.", "zero_of_the_shifts": "The blank only adds HfO₂ to HfO₂, which should shift nothing, yet its vacuum step lies 0.26 ± 0.05 V from that of the stack with no layer, for an unknown cause. So the zero of these shifts is unsure by about that much, and those from the blank were mostly more negative than the measured ones.", "threshold_shift_of_all_cells_V": {"mean": -1.664, "standard_error": 0.115, "cells": 126, "mean_from_the_stack_with_no_layer": -1.396}, "r2SCAN": {"vacuum_step_hafnia_less_silica_eV": 1.68, "slab_gap_eV": 2.523, "highest_filled_state_shares": {"O": 0.93, "Si": 0.0, "Hf": 0.05, "Rb": 0.02, "Nb": 0.0}, "lowest_empty_state_shares": {"O": 0.71, "Si": 0.27, "Hf": 0.0, "Rb": 0.02, "Nb": 0.0}, "threshold_shift_V": -3.075, "largest_force_left_eV_per_angstrom": 0.746, "dopants": {"Nb": {"effective_coordination_number": 4.3, "oxygen_bond_angstrom": 1.9, "share_of_its_oxygens_on_Si": 0.44, "share_of_its_oxygens_on_Hf": 0.33}, "Rb": {"effective_coordination_number": 5.33, "oxygen_bond_angstrom": 2.87, "share_of_its_oxygens_on_Si": 0.48, "share_of_its_oxygens_on_Hf": 0.52}}, "Si_O_Si_bridges": 45, "oxygens_on_one_Si": 6, "O_O_bonds": 0}, "structure_from_the_learned_potentials": {"cell_angstrom": [10.5, 10.5, 30.0], "elements": "O O Si O Si O O O O O Si Si O O O O O O O Si O O Si O O O O O Si O O O O Si O Si O Si O O Si O O O Si O O O Si O Si Si Si Si Si O O O O O O O O O Si Si Si Si O Si O Si O O O Hf O O O O O O O Hf Hf O O O O O Hf Hf O O O O O O Hf Hf O O Hf O Hf O O Hf Hf O Hf Hf O O Hf O Hf O O Hf O O O O O O Hf O Hf O O Hf O O O Hf O Hf Hf O O Hf Hf O O Rb O O Rb O Rb O Rb O Rb O Rb Nb O Nb", "tags": "1110110010000111110001001100101010111010100110110100000000110000011111112122121211122221112122111121111112211221122212222121222211221112112221121111111111111111", "positions_angstrom": [[4.344, 2.704, 12.74], [10.195, 4.653, 9.753], [2.558, 0.274, 9.733], [2.556, 7.418, 8.965], [2.853, 2.144, 12.42], [6.81, 2.096, 13.344], [2.048, 0.667, 8.138], [3.734, 3.728, 6.204], [1.449, 9.62, 10.096], [0.396, 8.59, 7.92], [4.088, 7.032, 8.615], [5.14, 9.681, 7.086], [4.251, 5.845, 7.527], [2.342, 1.264, 13.627], [3.264, 9.186, 14.222], [8.15, 4.2, 12.658], [0.147, 7.352, 10.114], [0.715, 5.69, 11.946], [7.866, 5.01, 7.815], [4.957, 4.532, 6.889], [5.914, 10.472, 8.287], [8.198, 0.064, 9.551], [1.022, 4.642, 8.778], [4.654, 8.32, 7.825], [6.033, 1.248, 10.522], [6.283, 9.09, 10.466], [7.579, 8.41, 8.116], [7.849, 2.363, 8.555], [8.276, 2.549, 12.871], [9.134, 9.117, 6.044], [9.492, 2.122, 13.728], [1.551, 3.405, 7.866], [7.086, 4.238, 10.196], [1.189, 8.236, 9.269], [5.478, 3.58, 15.138], [10.119, 5.982, 10.774], [4.438, 7.842, 12.253], [7.139, 3.821, 8.635], [3.461, 5.534, 12.015], [9.204, 5.132, 5.672], [2.09, 4.887, 11.532], [6.347, 9.361, 6.01], [3.873, 10.435, 6.412], [2.191, 4.857, 9.879], [4.606, 8.968, 13.412], [7.524, 7.031, 5.929], [6.118, 5.802, 12.079], [2.515, 1.437, 10.868], [2.306, 0.413, 6.554], [3.996, 10.12, 9.92], [7.704, 5.474, 6.267], [7.001, 9.549, 9.11], [0.225, 5.644, 6.06], [2.143, 3.384, 6.324], [7.676, 8.526, 6.491], [5.615, 3.677, 8.106], [6.231, 4.824, 5.86], [2.024, 1.841, 5.821], [4.838, 6.598, 9.959], [8.43, 2.017, 11.259], [0.423, 7.21, 5.604], [0.58, 5.734, 7.654], [1.295, 9.807, 5.889], [1.266, 4.502, 5.495], [0.193, 8.676, 6.329], [4.726, 6.444, 11.576], [7.446, 5.092, 11.528], [7.554, 1.506, 10.017], [8.591, 6.216, 11.185], [5.367, 2.342, 14.043], [4.997, 10.249, 12.447], [5.289, 10.33, 10.897], [9.093, 6.888, 22.67], [7.277, 5.662, 17.004], [7.344, 9.641, 24.443], [5.596, 8.352, 24.064], [2.208, 0.208, 18.722], [2.098, 4.368, 22.48], [3.902, 5.472, 20.796], [3.848, 1.958, 24.502], [7.636, 8.434, 19.974], [5.426, 2.862, 18.497], [5.63, 0.348, 18.824], [9.1, 3.109, 24.068], [0.345, 0.524, 22.969], [5.602, 4.36, 22.483], [0.349, 1.958, 24.497], [0.385, 6.774, 17.02], [0.328, 0.29, 20.922], [5.244, 7.813, 19.548], [9.094, 8.353, 24.062], [9.097, 9.824, 20.29], [3.841, 9.642, 24.438], [7.345, 7.2, 24.49], [7.715, 2.729, 17.238], [1.295, 10.493, 15.726], [2.291, 2.947, 18.628], [7.308, 0.398, 20.861], [7.345, 5.769, 22.964], [5.502, 4.043, 20.379], [3.856, 10.446, 20.781], [2.089, 5.404, 18.794], [5.74, 9.566, 20.348], [3.346, 1.699, 16.72], [1.907, 9.655, 20.268], [3.843, 7.202, 24.49], [3.846, 4.397, 24.436], [1.948, 3.97, 20.261], [7.219, 1.61, 18.859], [0.341, 9.643, 24.434], [3.844, 5.771, 22.964], [6.256, 4.004, 16.973], [7.186, 5.608, 20.792], [7.35, 1.956, 24.505], [3.846, 0.524, 22.976], [0.347, 4.399, 24.431], [0.511, 6.764, 18.888], [5.599, 9.611, 22.485], [2.096, 6.89, 22.666], [5.6, 3.106, 24.07], [2.098, 1.638, 22.681], [8.798, 0.419, 18.663], [5.595, 6.884, 22.673], [5.529, 5.293, 18.738], [2.093, 9.614, 22.48], [9.098, 4.363, 22.48], [2.098, 3.11, 24.066], [5.599, 1.635, 22.688], [3.667, 1.565, 18.77], [7.45, 3.117, 20.187], [9.096, 1.639, 22.684], [7.347, 0.521, 22.977], [0.387, 5.603, 20.857], [6.753, 8.25, 17.332], [4.194, 6.784, 16.95], [2.094, 8.354, 24.059], [5.73, 8.419, 14.477], [3.783, 6.538, 19.035], [0.345, 5.773, 22.958], [7.35, 4.397, 24.438], [9.09, 9.614, 22.483], [9.105, 4.451, 20.411], [7.132, 6.725, 18.863], [0.346, 7.203, 24.486], [0.061, 3.204, 20.039], [9.334, 5.256, 15.238], [1.891, 3.448, 12.188], [3.857, 2.848, 20.567], [2.54, 4.527, 16.146], [0.013, 8.636, 19.513], [0.18, 1.926, 17.384], [4.167, 9.658, 16.735], [9.542, 9.124, 16.62], [9.058, 5.943, 19.014], [0.203, 10.265, 13.21], [4.86, 1.002, 14.708], [10.471, 1.75, 9.565], [3.026, 0.373, 15.442], [2.388, 7.838, 19.562], [5.21, 8.242, 16.348]]}, "structure_after_r2SCAN": {"cell_angstrom": [10.5, 10.5, 30.0], "elements": "O O Si O Si O O O O O Si Si O O O O O O O Si O O Si O O O O O Si O O O O Si O Si O Si O O Si O O O Si O O O Si O Si Si Si Si Si O O O O O O O O O Si Si Si Si O Si O Si O O O Hf O O O O O O O Hf Hf O O O O O Hf Hf O O O O O O Hf Hf O O Hf O Hf O O Hf Hf O Hf Hf O O Hf O Hf O O Hf O O O O O O Hf O Hf O O Hf O O O Hf O Hf Hf O O Hf Hf O O Rb O O Rb O Rb O Rb O Rb O Rb Nb O Nb", "tags": "1110110010000111110001001100101010111010100110110100000000110000011111112122121211122221112122111121111112211221122212222121222211221112112221121111111111111111", "positions_angstrom": [[4.105, 2.391, 12.543], [10.221, 4.64, 9.773], [2.503, 0.263, 9.727], [2.556, 7.418, 8.965], [2.547, 2.076, 12.343], [6.492, 2.01, 13.384], [2.048, 0.667, 8.138], [3.734, 3.728, 6.204], [1.417, 9.602, 10.087], [0.396, 8.59, 7.92], [4.088, 7.032, 8.615], [5.14, 9.681, 7.086], [4.251, 5.845, 7.527], [1.867, 1.324, 13.535], [2.742, 9.282, 13.625], [7.867, 4.13, 12.738], [0.1, 7.346, 10.061], [0.837, 5.788, 11.896], [7.866, 5.01, 7.815], [4.957, 4.532, 6.889], [5.914, 10.472, 8.287], [8.184, 0.072, 9.568], [1.022, 4.642, 8.778], [4.654, 8.32, 7.825], [5.99, 1.216, 10.51], [6.252, 9.072, 10.435], [7.579, 8.41, 8.116], [7.849, 2.363, 8.555], [7.975, 2.484, 12.97], [9.134, 9.117, 6.044], [9.14, 2.058, 13.896], [1.551, 3.405, 7.866], [7.09, 4.272, 10.189], [1.189, 8.236, 9.269], [4.788, 3.46, 14.904], [10.166, 5.981, 10.794], [4.136, 7.847, 11.941], [7.139, 3.821, 8.635], [3.585, 5.365, 11.953], [9.204, 5.132, 5.672], [2.142, 4.889, 11.485], [6.347, 9.361, 6.01], [3.873, 10.435, 6.412], [2.223, 4.884, 9.827], [4.186, 8.894, 13.209], [7.524, 7.031, 5.929], [6.153, 5.98, 12.038], [2.28, 1.435, 10.786], [2.306, 0.413, 6.554], [3.957, 10.17, 9.924], [7.704, 5.474, 6.267], [7.001, 9.549, 9.11], [0.225, 5.644, 6.06], [2.143, 3.384, 6.324], [7.676, 8.526, 6.491], [5.615, 3.677, 8.106], [6.231, 4.824, 5.86], [2.024, 1.841, 5.821], [4.884, 6.515, 9.886], [8.312, 1.999, 11.339], [0.423, 7.21, 5.604], [0.58, 5.734, 7.654], [1.295, 9.807, 5.889], [1.266, 4.502, 5.495], [0.193, 8.676, 6.329], [4.708, 6.444, 11.504], [7.41, 5.097, 11.563], [7.51, 1.501, 10.046], [8.663, 6.12, 11.302], [4.959, 2.123, 13.966], [4.989, 10.118, 12.449], [5.252, 10.3, 10.912], [7.96, 6.815, 22.363], [5.931, 5.833, 16.64], [6.21, 9.568, 24.137], [4.463, 8.279, 23.757], [1.103, 0.101, 18.412], [0.964, 4.295, 22.173], [2.768, 5.382, 20.469], [2.714, 1.885, 24.196], [6.486, 8.343, 19.872], [4.329, 2.789, 18.244], [4.534, 0.272, 18.533], [7.966, 3.036, 23.761], [-0.788, 0.451, 22.662], [4.468, 4.287, 22.176], [-0.784, 1.885, 24.19], [-0.715, 6.801, 16.74], [-0.803, 0.212, 20.601], [4.118, 7.77, 19.151], [7.961, 8.28, 23.755], [7.978, 9.763, 19.992], [2.707, 9.569, 24.131], [6.211, 7.128, 24.184], [6.709, 2.913, 17.161], [0.717, 10.187, 15.408], [1.244, 2.834, 18.312], [6.182, 0.35, 20.533], [6.212, 5.696, 22.657], [4.378, 3.939, 20.129], [2.725, 10.399, 20.447], [0.973, 5.306, 18.45], [4.62, 9.484, 20.049], [2.566, 1.506, 16.507], [0.772, 9.557, 19.963], [2.709, 7.13, 24.183], [2.712, 4.325, 24.129], [0.848, 3.881, 19.939], [6.115, 1.552, 18.624], [-0.792, 9.571, 24.128], [2.71, 5.698, 22.657], [5.166, 4.013, 16.793], [6.118, 5.541, 20.527], [6.216, 1.883, 24.198], [2.712, 0.451, 22.669], [-0.786, 4.326, 24.124], [-0.582, 6.699, 18.601], [4.466, 9.538, 22.178], [0.963, 6.818, 22.359], [4.466, 3.034, 23.764], [0.965, 1.566, 22.375], [7.666, 0.348, 18.34], [4.462, 6.812, 22.367], [4.505, 5.223, 18.534], [0.959, 9.541, 22.173], [7.964, 4.29, 22.174], [0.965, 3.037, 23.759], [4.465, 1.562, 22.382], [2.6, 1.425, 18.591], [6.324, 3.028, 19.989], [7.963, 1.566, 22.377], [6.214, 0.448, 22.67], [-0.75, 5.522, 20.527], [5.921, 8.236, 17.223], [3.183, 6.516, 16.664], [0.961, 8.282, 23.752], [5.062, 8.114, 14.324], [2.675, 6.435, 18.696], [-0.789, 5.7, 22.651], [6.216, 4.324, 24.132], [7.956, 9.541, 22.176], [8.009, 4.332, 20.104], [6.08, 6.686, 18.734], [-0.788, 7.13, 24.179], [-1.029, 3.105, 19.724], [8.303, 4.969, 15.54], [1.751, 3.477, 12.084], [2.736, 2.749, 20.314], [1.512, 4.199, 15.816], [-1.129, 8.551, 19.225], [-0.775, 1.657, 17.03], [3.381, 9.244, 16.284], [8.503, 9.105, 16.207], [7.94, 5.809, 18.652], [-0.172, 10.128, 12.943], [4.445, 0.815, 14.686], [10.4, 1.768, 9.554], [2.43, 0.169, 15.237], [1.272, 7.739, 19.244], [4.505, 7.816, 16.174]]}, "run_times": ["melt and quench of 2 cells with the learned potential PET-MAD, 64 runs (160 atoms): 2,134 to 6,205 s each on 4 vCPUs (AMD EPYC, Intel Xeon).", "r²SCAN relaxation, 126 runs (160 atoms): 122 to 906 s each on 16 vCPUs (AMD EPYC, Intel Xeon).", "HSE06 single point, 4 runs (160 atoms): 405 to 897 s each on 16 vCPUs (AMD EPYC, Intel Xeon)."]}